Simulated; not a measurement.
{"formula": "TlHCO2", "space_group": "Pnna", "property": "Bader charges", "method": {"name": "r²SCAN, with Bader's analysis of the density", "program": "our DFT code", "known_error": "In our tests on over 100 crystals, our DFT code's and VASP's mean charges of an element differed by 0.01 e in the median, and by about 0.3 e at most, in perchlorates, where our DFT code's match a calculation with all the electrons."}, "notes": ["A Bader charge is not an oxidation state: in a salt it's usually smaller, and in an alloy it also counts how the atoms share the space.", "Our own script averages the atoms' charges, and gives any maximum of the density on a bond between two like atoms of a non-metal or metalloid to those atoms.", "The values leave out spin–orbit coupling.", "The remaining notes are on the crystal's structure and ground state.", "The gap in r²SCAN is typically 20 to 30% too narrow, by our tests.", "With spin–orbit coupling a gap in r²SCAN is usually too narrow, so it needn't be nearer the real one than the gap without."], "values": {"mean_charges_e": {"Tl": 0.79, "H": 0.06, "C": 1.7, "O": -1.27}, "mean_basin_volumes_Å3": {"Tl": 32.0, "H": 6.8, "C": 6.3, "O": 16.4}}, "structure": {"cell": {"a": 6.759, "b": 7.926, "c": 5.814}, "sites": [["Tl", "4c", 0.25, 0, 0.2364], ["H", "4d", 0.6659, 0.25, 0.25], ["C", "4d", 0.8296, 0.25, 0.25], ["O", "8e", 0.0842, 0.6702, 0.592]], "relaxed_in": "r²SCAN", "starting_structure": "a calculated one from the Materials Project"}, "ground_state": {"method": "r²SCAN", "program": "our DFT code", "energy_above_hull_meV_per_atom": 106, "magnetic_order": "none"}, "notes_on_the_results": {"notes": ["The remaining notes are on the crystal's structure and ground state.", "The crystal's relaxation began in space group Pna2_1 with 20 atoms in the primitive cell, and ended within 0.03 Å of the higher symmetry of space group Pnna."]}, "run_times": {"this_property": ["Our DFT code, r²SCAN single point with Bader charges (20 atoms, 120 k-points): 23 s on 4 vCPUs (AMD EPYC)."]}}